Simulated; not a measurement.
{"material": "amorphous SiO₂/largely crystalline HfO₂ with an oxide layer of 75% Ba and 25% Ge", "family": "dipole layers between amorphous silica and largely crystalline hafnia", "design": {"dopant": "Ba", "codopant": "Ge", "share": 25}, "added_cations_1e14_per_cm2": {"Ba": 5.44, "Ge": 1.81}, "method": "Learned potentials made this structure. NEP89 quenched the two films, and PET-MAD relaxed them, and then, with every mass set to 25 u, melted the middle of the stack at 5000 K, held it at 3200 K for 4.5 ps, cooled it to 1400 K in 9 ps and then to 100 K, and relaxed it. r²SCAN at 500 eV (PAW, Γ point, dipole correction) then relaxed it for up to 12 steps, towards 0.12 eV/Å. Atoms tagged 0 stayed where the potentials put them, and those tagged 2 moved as one body. The undoped stacks' and crystalline oxides' values were calculated beforehand in the DFT code, with the same PAW files. A threshold shift is the vacuum step of a blank, which is the same stack with a layer of HfO₂, less this stack's.", "check_against_measurements": "This method missed its check: for six elements, differences between mean shifts were 0.32 V off, where 0.25 was allowed and predicting no change gives 0.44. That supports a large change's direction, and not its size. The other quantities are unchecked. No measured shift was compared for Ba. No measured shift was compared for Ge.", "limits": "There is no silicon channel, gate metal or fixed charge, and the layer was put at the interface by hand. The potentials have no explicit long-range electrostatics. PET-MAD's energies favour large dipoles more than r²SCAN's do, so it probably exaggerates differences between layers. The slab's free faces can set its gap. The melt's height is fixed by an assumed volume for each oxide, which the added thickness mostly repeats.", "note": "This is one small glass. Its step scatters from glass to glass by 0.6 to 1.2 V, depending on the layer, so only the mean of many is a prediction. A state's shares are as the DFT code divides it among the atoms, and another division would give other shares.", "zero_of_the_shifts": "The blank only adds HfO₂ to HfO₂, which should shift nothing, yet its vacuum step lies 0.26 ± 0.05 V from that of the stack with no layer, for an unknown cause. So the zero of these shifts is unsure by about that much, and those from the blank were mostly more negative than the measured ones.", "threshold_shift_of_all_cells_V": {"mean": -1.152, "standard_error": 0.093, "cells": 126, "mean_from_the_stack_with_no_layer": -0.889}, "r2SCAN": {"vacuum_step_hafnia_less_silica_eV": 0.412, "slab_gap_eV": 3.733, "highest_filled_state_shares": {"O": 0.95, "Si": 0.0, "Hf": 0.04, "Ba": 0.0, "Ge": 0.0}, "lowest_empty_state_shares": {"O": 0.69, "Si": 0.27, "Hf": 0.0, "Ba": 0.03, "Ge": 0.01}, "threshold_shift_V": -1.997, "largest_force_left_eV_per_angstrom": 0.097, "dopants": {"Ba": {"effective_coordination_number": 5.48, "oxygen_bond_angstrom": 2.687, "share_of_its_oxygens_on_Si": 0.38, "share_of_its_oxygens_on_Hf": 0.58}, "Ge": {"effective_coordination_number": 4.31, "oxygen_bond_angstrom": 1.79, "share_of_its_oxygens_on_Si": 0.33, "share_of_its_oxygens_on_Hf": 0.56}}, "Si_O_Si_bridges": 44, "oxygens_on_one_Si": 8, "O_O_bonds": 0}, "structure_from_the_learned_potentials": {"cell_angstrom": [10.5, 10.5, 30.0], "elements": "O O Si O O O O Si O O O Si O O O Si O Si Si O O O O O O O Si O Si Si O O O Si O O Si O Si O Si O O O O Si O O Si O Si O O O O Si O O Si O O Si Si O O Si Si O Si Si O O O Hf O Hf O Hf Hf Hf Hf Hf O O O O O Hf O O O O O O O Hf O Hf O Hf O Hf O O Hf O Hf O Hf O O O Hf O O O O Hf O O O O O Hf O Hf Hf O O O Hf O Hf O O O O Hf O Hf O O O O Ba O O O Ba O Ge O O O Ge Ba Ba O O O Ba Ba", "tags": "011101100111100111110100110110010101000001100110000011000111101100001101111222121222221211121211222122211122121111222122121211211211111122222121111111111111111111", "positions_angstrom": [[8.967, 6.445, 8.456], [10.416, 4.033, 16.585], [2.021, 2.649, 11.965], [5.068, 6.66, 10.084], [9.405, 0.626, 8.342], [6.76, 5.459, 11.836], [9.096, 4.968, 10.55], [9.169, 3.607, 6.587], [5.308, 5.463, 5.629], [2.752, 3.47, 13.15], [7.238, 9.478, 12.939], [8.804, 6.443, 14.1], [5.405, 7.697, 12.421], [7.286, 8.563, 8.22], [1.901, 3.538, 7.869], [9.985, 0.911, 12.418], [7.776, 10.325, 10.362], [2.053, 4.328, 9.265], [9.292, 10.341, 9.735], [3.232, 9.778, 10.303], [4.008, 9.13, 7.709], [3.635, 4.691, 9.385], [6.119, 5.39, 8.061], [0.86, 5.498, 9.13], [5.613, 0.578, 11.699], [8.307, 5.716, 16.665], [3.455, 10.267, 8.704], [8.978, 4.87, 14.366], [6.37, 8.272, 13.581], [6.698, 5.622, 6.509], [3.082, 10.198, 5.547], [10.292, 0.357, 10.876], [2.336, 0.606, 7.881], [7.222, 0.187, 11.847], [7.866, 4.524, 6.162], [0.578, 2.129, 12.5], [9.377, 0.523, 6.715], [7.292, 7.122, 6.154], [1.704, 3.716, 6.266], [3.676, 7.601, 5.413], [1.979, 0.696, 6.286], [8.318, 1.288, 12.401], [7.262, 7.033, 14.17], [3.804, 6.419, 7.593], [4.608, 0.813, 9.227], [3.13, 5.056, 13.492], [7.834, 3.162, 15.944], [8.884, 2.026, 6.263], [8.414, 7.812, 9.131], [9.402, 3.874, 8.172], [4.685, 5.792, 8.784], [0.396, 0.261, 6.138], [1.721, 3.474, 10.593], [1.828, 5.954, 13.518], [2.661, 4.949, 5.704], [9.754, 5.168, 9.077], [0.123, 4.007, 5.905], [9.183, 6.641, 12.525], [8.974, 4.31, 15.942], [4.162, 5.388, 12.24], [7.775, 7.358, 10.528], [7.172, 8.71, 6.586], [8.203, 6.038, 11.365], [3.162, 1.512, 11.601], [8.358, 9.813, 6.217], [4.127, 9.036, 6.092], [3.829, 6.07, 6.01], [2.122, 2.226, 5.71], [5.334, 6.281, 11.64], [4.221, 0.583, 10.814], [5.762, 9.239, 5.92], [9.675, 8.786, 9.42], [9.232, 4.516, 19.002], [9.156, 0.712, 20.369], [1.469, 0.891, 16.257], [3.861, 9.452, 23.052], [0.36, 5.571, 24.532], [2.108, 1.616, 24.155], [3.866, 8.524, 19.219], [7.357, 4.208, 23.062], [5.598, 5.86, 20.432], [2.11, 6.868, 24.16], [9.099, 5.618, 22.58], [7.361, 8.016, 24.587], [9.097, 0.367, 22.569], [0.359, 8.014, 24.582], [2.054, 2.052, 18.767], [0.359, 4.205, 23.057], [7.334, 9.672, 20.945], [2.142, 7.378, 18.898], [7.326, 1.64, 20.391], [5.612, 8.338, 22.771], [5.556, 7.379, 18.834], [2.108, 5.617, 22.576], [2.19, 9.985, 18.886], [0.363, 8.46, 19.247], [7.357, 2.763, 24.584], [7.359, 9.454, 23.052], [9.106, 3.092, 22.768], [9.023, 5.787, 20.467], [9.108, 8.338, 22.768], [0.358, 9.453, 23.053], [7.354, 0.321, 24.526], [0.431, 4.472, 20.902], [7.324, 8.54, 19.192], [4.053, 1.781, 20.292], [9.105, 1.617, 24.154], [5.607, 3.091, 22.77], [2.981, 0.741, 17.28], [5.61, 5.62, 22.578], [3.864, 7.02, 20.678], [9.706, 7.337, 15.08], [0.294, 3.283, 19.108], [5.214, 4.754, 18.737], [3.86, 0.318, 24.525], [2.111, 3.088, 22.765], [0.359, 2.761, 24.577], [2.097, 0.735, 20.487], [5.606, 0.368, 22.566], [3.86, 8.012, 24.582], [7.274, 4.564, 20.919], [2.109, 8.338, 22.768], [7.326, 7.032, 20.568], [5.611, 6.867, 24.165], [3.727, 9.028, 17.074], [3.685, 3.416, 19.062], [5.607, 1.614, 24.155], [0.464, 9.794, 20.869], [3.787, 4.466, 20.911], [0.351, 0.32, 24.525], [5.682, 0.558, 20.55], [9.112, 9.722, 19.02], [2.087, 5.915, 20.461], [7.637, 8.377, 17.044], [2.053, 4.639, 18.803], [0.39, 1.852, 20.697], [7.356, 5.571, 24.542], [9.108, 6.868, 24.164], [3.856, 2.76, 24.584], [3.859, 4.204, 23.059], [2.106, 0.365, 22.572], [0.317, 7.008, 20.66], [3.859, 5.57, 24.534], [5.645, 9.912, 18.934], [7.215, 3.15, 18.437], [3.831, 9.742, 20.912], [3.969, 5.034, 14.888], [10.234, 10.311, 13.515], [1.156, 8.272, 12.598], [9.1, 7.191, 18.831], [3.904, 9.307, 15.32], [0.122, 8.25, 17.176], [4.085, 0.531, 15.403], [9.473, 1.818, 18.63], [9.074, 7.378, 16.934], [5.724, 6.436, 16.485], [5.236, 2.669, 14.882], [4.305, 2.4, 17.398], [2.731, 8.439, 14.469], [5.526, 8.702, 14.872], [1.654, 6.22, 16.184], [9.665, 0.355, 16.189]]}, "structure_after_r2SCAN": {"cell_angstrom": [10.5, 10.5, 30.0], "elements": "O O Si O O O O Si O O O Si O O O Si O Si Si O O O O O O O Si O Si Si O O O Si O O Si O Si O Si O O O O Si O O Si O Si O O O O Si O O Si O O Si Si O O Si Si O Si Si O O O Hf O Hf O Hf Hf Hf Hf Hf O O O O O Hf O O O O O O O Hf O Hf O Hf O Hf O O Hf O Hf O Hf O O O Hf O O O O Hf O O O O O Hf O Hf Hf O O O Hf O Hf O O O O Hf O Hf O O O O Ba O O O Ba O Ge O O O Ge Ba Ba O O O Ba Ba", "tags": "011101100111100111110100110110010101000001100110000011000111101100001101111222121222221211121211222122211122121111222122121211211211111122222121111111111111111111", "positions_angstrom": [[8.967, 6.445, 8.456], [10.324, 4.226, 16.592], [2.013, 2.684, 11.96], [5.03, 6.704, 10.058], [9.405, 0.626, 8.342], [6.676, 5.507, 11.818], [9.061, 4.99, 10.545], [9.169, 3.607, 6.587], [5.308, 5.463, 5.629], [2.758, 3.544, 13.1], [7.244, 9.548, 12.916], [8.669, 6.509, 14.131], [5.385, 7.818, 12.368], [7.286, 8.563, 8.22], [1.901, 3.538, 7.869], [9.945, 0.985, 12.429], [7.754, 10.364, 10.339], [2.055, 4.333, 9.264], [9.28, 10.355, 9.749], [3.215, 9.795, 10.294], [4.008, 9.13, 7.709], [3.641, 4.686, 9.376], [6.119, 5.39, 8.061], [0.86, 5.498, 9.13], [5.59, 0.608, 11.684], [8.18, 5.854, 16.698], [3.455, 10.267, 8.704], [8.785, 4.935, 14.405], [6.303, 8.398, 13.566], [6.698, 5.622, 6.509], [3.082, 10.198, 5.547], [10.264, 0.365, 10.907], [2.336, 0.606, 7.881], [7.205, 0.252, 11.822], [7.866, 4.524, 6.162], [0.563, 2.182, 12.482], [9.377, 0.523, 6.715], [7.292, 7.122, 6.154], [1.704, 3.716, 6.266], [3.676, 7.601, 5.413], [1.979, 0.696, 6.286], [8.289, 1.378, 12.34], [7.144, 7.138, 14.183], [3.804, 6.419, 7.593], [4.608, 0.813, 9.227], [3.059, 5.137, 13.509], [7.773, 3.237, 16.055], [8.884, 2.026, 6.263], [8.414, 7.812, 9.131], [9.402, 3.874, 8.172], [4.685, 5.792, 8.784], [0.396, 0.261, 6.138], [1.706, 3.47, 10.567], [1.718, 5.971, 13.582], [2.661, 4.949, 5.704], [9.754, 5.168, 9.077], [0.123, 4.007, 5.905], [9.083, 6.653, 12.554], [8.857, 4.439, 15.997], [4.051, 5.565, 12.246], [7.76, 7.367, 10.516], [7.172, 8.71, 6.586], [8.147, 6.045, 11.372], [3.137, 1.532, 11.59], [8.358, 9.813, 6.217], [4.127, 9.036, 6.092], [3.829, 6.07, 6.01], [2.122, 2.226, 5.71], [5.272, 6.378, 11.637], [4.197, 0.6, 10.812], [5.762, 9.239, 5.92], [9.66, 8.8, 9.422], [9.158, 4.734, 19.052], [9.058, 0.912, 20.411], [1.31, 1.07, 16.32], [3.766, 9.702, 23.088], [0.264, 5.82, 24.568], [2.013, 1.865, 24.192], [3.777, 8.743, 19.263], [7.261, 4.458, 23.098], [5.497, 6.091, 20.464], [2.014, 7.117, 24.196], [9.004, 5.868, 22.617], [7.266, 8.266, 24.623], [9.002, 0.617, 22.605], [0.264, 8.263, 24.619], [1.949, 2.258, 18.823], [0.263, 4.454, 23.094], [7.257, 9.9, 20.965], [2.054, 7.587, 18.929], [7.235, 1.863, 20.446], [5.517, 8.587, 22.808], [5.462, 7.587, 18.863], [2.013, 5.867, 22.613], [2.097, 10.188, 18.906], [0.273, 8.666, 19.251], [7.261, 3.013, 24.621], [7.263, 9.704, 23.088], [9.01, 3.341, 22.805], [8.922, 6.021, 20.505], [9.013, 8.587, 22.804], [0.262, 9.703, 23.09], [7.258, 0.571, 24.563], [0.35, 4.713, 20.948], [7.226, 8.758, 19.213], [3.98, 2.009, 20.311], [9.009, 1.867, 24.191], [5.512, 3.341, 22.807], [2.844, 0.938, 17.299], [5.515, 5.87, 22.615], [3.769, 7.259, 20.72], [9.601, 7.402, 15.082], [0.204, 3.489, 19.199], [5.096, 4.976, 18.752], [3.765, 0.568, 24.561], [2.015, 3.338, 22.802], [0.264, 3.011, 24.614], [1.997, 0.946, 20.524], [5.511, 0.618, 22.603], [3.764, 8.262, 24.619], [7.169, 4.806, 20.938], [2.014, 8.588, 22.804], [7.23, 7.274, 20.602], [5.515, 7.117, 24.201], [3.684, 9.216, 17.112], [3.582, 3.63, 19.098], [5.512, 1.864, 24.191], [0.368, 10.018, 20.875], [3.684, 4.702, 20.931], [0.256, 0.57, 24.561], [5.595, 0.777, 20.589], [9.018, 9.935, 19.019], [1.991, 6.142, 20.5], [7.539, 8.544, 17.038], [1.946, 4.851, 18.836], [0.289, 2.074, 20.77], [7.26, 5.821, 24.579], [9.012, 7.118, 24.2], [3.76, 3.01, 24.621], [3.764, 4.454, 23.095], [2.011, 0.615, 22.608], [0.211, 7.247, 20.679], [3.764, 5.82, 24.57], [5.565, 10.124, 18.966], [7.125, 3.398, 18.541], [3.734, 9.982, 20.938], [3.915, 5.111, 14.889], [10.15, 10.438, 13.578], [0.986, 8.318, 12.826], [8.989, 7.386, 18.846], [3.823, 9.46, 15.362], [0.026, 8.379, 17.174], [3.912, 0.691, 15.395], [9.382, 2.031, 18.69], [8.967, 7.524, 16.956], [5.594, 6.645, 16.52], [5.176, 2.806, 15.001], [4.166, 2.606, 17.407], [2.705, 8.48, 14.561], [5.455, 8.924, 14.817], [1.576, 6.282, 16.275], [9.476, 0.595, 16.312]]}, "run_times": ["melt and quench of 2 cells with the learned potential PET-MAD, 64 runs (162 atoms): 2,371 to 5,927 s each on 4 vCPUs (AMD EPYC, Intel Xeon).", "r²SCAN relaxation, 126 runs (162 atoms): 121 to 983 s each on 16 vCPUs (AMD EPYC, Intel Xeon).", "HSE06 single point, 4 runs (162 atoms): 377 to 1,024 s each on 16 vCPUs (AMD EPYC, Intel Xeon).", "r²SCAN relaxation (162 atoms): 635 s on 16 vCPUs (AMD EPYC)."]}